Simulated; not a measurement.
{"reaction": "ScF → Sc + F", "what": "Loss of F from scandium monofluoride as a radical, in the gas", "about": "Each species is calculated as one uncharged molecule in vacuum, in its lowest form found, whatever its form in a real solid, liquid or vapour. Molecules are chosen to fill series, and some have never been made.", "series": ["Loss of F from MF as a radical, in the gas", "Loss of X from ScX as a radical, in the gas", "Loss of F from ScFₙ as a radical, in the gas"], "method": {"program": "The DFT code, in Gaussian basis sets, with all electrons and scalar relativity (X2C).", "structures": "Shapes, conformers and spins were searched with the learned potential OrbMol-v2. The lowest few of each spin were then relaxed in PBE0-D3(BJ), which also gave the harmonic vibrations. That used x2c-TZVPPall on C and H, and the energies' basis on other atoms.", "energies": "Single points on those structures, each with a search for lower electronic states, in x2c-TZVPPall (quadruple zeta from K on) with added diffuse functions, and with no counterpoise correction. Open shells are unrestricted, and so is a singlet where that lowers it. Each species has the spin that is lowest in ωB97M-V, which is the main method. ωB97M(2) is a double hybrid. Its second-order term can fail badly for a partly filled d shell, above all in the first row.", "CCSD(T)": "On restricted Hartree–Fock orbitals, in x2c-TZVPPall, plus MP2's change on going to x2c-QZVPPall with added diffuse functions. Hf to Hg instead have cc-pwCVTZ-PP and cc-pwCVQZ-PP, with core potentials. The valence is correlated, with any shells just under it, and the rest is frozen. It isn't extrapolated to a complete basis. Where CCSD(T)'s reference wasn't Hartree–Fock's lowest determinant, both runs of MP2 kept that reference, by maximum overlap. ", "thermal_terms": "An ideal gas at 1 bar, of rigid rotors with PBE0-D3(BJ)'s unscaled harmonic vibrations. The entropy of modes under about 100 cm⁻¹ is damped by Grimme's formula. Only one conformer counts, so entropies and free energies of floppy molecules are rough. All the methods share these terms, and the spin–orbit shift.", "charges_and_bond_orders": "Intrinsic charges and spin populations come from the DFT code's own form of intrinsic atomic orbitals, and bond orders are Wiberg–Mayer indices in similar orbitals.", "spin_orbit_coupling": "Only degenerate radicals' first-order lowering is counted, from their PBE0 orbitals, or for a free atom from the DFT code's built-in PBE atom."}, "check_against_measurements": "This reaction counts as unchecked, as the check had too few cases like it. On 30 measured transition metals' bond enthalpies (nearly all to F, Cl or methyl, and none of them to Zr or Hf), ωB97M-V is off by a mean of 18 kJ/mol (4.8%), and passes the marks that were set beforehand.", "check_of_the_search": "Of 139 random reactions that were searched again, with 2.5 times the effort and other random starts, 0 of 263 species and 2 of 32 saddles came out over 4 kJ/mol lower. The largest fall in a barrier was 41 kJ/mol (13%). The reaction enthalpies moved by a mean of 0.1 kJ/mol (0.04%). That leaves out 1 whose repeat hadn't ended.", "doubts": ["Some of these results are doubtful; see the notes after them."], "products_less_reactants": {"enthalpy_at_298_K_kJ_per_mol": {"ωB97M-V": 591.3, "PBE0-D3(BJ)": 596.5, "r²SCAN-D4": 632.5, "ωB97M(2)": 588.7, "CCSD(T)": 602.7}, "agreement": "The 5 values agree on its sign. They span 44 kJ/mol, or 7% of ωB97M-V's.", "its_parts_kJ_per_mol": {"ωB97M-V electronic energy": 593.9, "spin–orbit shift": -3.0, "PBE0-D3(BJ) zero-point energy": -4.2, "heating to 298 K": 4.6}, "PBE0-D3(BJ)_entropy_at_298_K_J_per_mol_K": 111, "ωB97M-V_Gibbs_energy_at_1_bar_kJ_per_mol": {"298 K": 558, "500 K": 535, "700 K": 512}, "D3(BJ)_dispersion's_part_of_PBE0's_value_kJ_per_mol": 1.1}, "the_broken_bond_in_PBE0-D3(BJ)": {"ligand": "F", "distances_Å": {"Sc–F": 1.798}, "bond_order": 0.94, "relaxed_force_constant_N_per_m": 389, "ligand's_intrinsic_charge_e": -0.5, "ligand's_Bader_charge_e": -0.74, "electronic_energy_to_part_the_unrelaxed_fragments_kJ_per_mol": 598, "their_relaxation_afterwards_kJ_per_mol": {"the rest": 0, "the ligand": 0}}, "ceilings_on_the_rate": {"method": "A rough ceiling, as no path was searched: the equilibrium constant, times the rate at which the two products would rejoin if every collision of hard spheres 5 Å across did so, and at most kT/h. A barrier to rejoining, a change of spin or the need to line up makes the real rate lower, perhaps by powers of ten. It's the forward rate alone, in the high-pressure limit, so a small molecule at a reactor's pressure can be far slower, and a surface far faster. The rates aren't checked against measurements, and an error of 10 kJ/mol changes one 8-fold at 300 °C. The methods share their entropies, whose error can be tenfold too, and isn't in the spread.", "200 °C": {"log10_of_the_rate_per_s": {"ωB97M-V": -49.4, "PBE0-D3(BJ)": -50.0, "r²SCAN-D4": -54.0, "ωB97M(2)": -49.1, "CCSD(T)": -50.7}, "spread_across_methods_in_powers_of_ten": 4.8, "in_ωB97M-V": {"set_by": "the products' parting", "ΔH_kJ_per_mol": 593, "log10_of_the_prefactor_of_exp(−ΔH/RT)_per_s": 16.1}}, "300 °C": {"log10_of_the_rate_per_s": {"ωB97M-V": -38.0, "PBE0-D3(BJ)": -38.5, "r²SCAN-D4": -41.8, "ωB97M(2)": -37.8, "CCSD(T)": -39.1}, "spread_across_methods_in_powers_of_ten": 4.0, "in_ωB97M-V": {"set_by": "the products' parting", "ΔH_kJ_per_mol": 594, "log10_of_the_prefactor_of_exp(−ΔH/RT)_per_s": 16.1}}, "400 °C": {"log10_of_the_rate_per_s": {"ωB97M-V": -30.0, "PBE0-D3(BJ)": -30.4, "r²SCAN-D4": -33.2, "ωB97M(2)": -29.8, "CCSD(T)": -30.9}, "spread_across_methods_in_powers_of_ten": 3.4, "in_ωB97M-V": {"set_by": "the products' parting", "ΔH_kJ_per_mol": 595, "log10_of_the_prefactor_of_exp(−ΔH/RT)_per_s": 16.1}}}, "species": [{"species": "ScF", "name": "scandium monofluoride", "formula": "FSc", "spin": "singlet", "⟨S²⟩_in_ωB97M-V": 0.347, "spins_tried": ["singlet", "triplet"], "electronic_energies_of_other_low_spins_over_this_one_kJ_per_mol": {"triplet": {"ωB97M-V": 14.7, "PBE0-D3(BJ)": -3.4, "r²SCAN-D4": -1.9, "ωB97M(2)": 13.3}}, "starts_relaxed": {"by the learned potential": 18, "by DFT, until clearly higher": 2}, "in_PBE0-D3(BJ)": {"bonds_to_the_centre": [{"ligand": "F", "count": 1, "distances_Å": {"Sc–F": 1.798}, "bond_order": 0.94, "relaxed_force_constant_N_per_m": 389, "ligand's_intrinsic_charge_e": -0.5}], "centre's_charge_e": {"intrinsic": 0.5, "Bader": 0.74}, "centre's_intrinsic_spin_population": 0.0, "dipole_moment_D": 2.35, "highest_filled_level_eV": -4.93, "orbital_gap_eV": 2.93, "zero_point_energy_kJ_per_mol": 4.2, "entropy_at_298_K_J_per_mol_K": 222, "strongest_harmonic_infrared_bands_[cm⁻¹,km/mol]": [[703, 163]], "atoms_Å": "Sc 0.000 0.000 0.000; F 0.003 0.647 1.678"}}, {"species": "Sc", "name": "scandium atom", "formula": "Sc", "spin": "doublet", "⟨S²⟩_in_ωB97M-V": 0.754, "spins_tried": ["doublet", "quartet"], "in_PBE0-D3(BJ)": {"centre's_intrinsic_spin_population": 1.0, "dipole_moment_D": 0.0, "highest_filled_level_eV": -4.58, "orbital_gap_eV": 2.91, "zero_point_energy_kJ_per_mol": 0.0, "entropy_at_298_K_J_per_mol_K": 175, "atoms_Å": "Sc 0.000 0.000 0.000"}}, {"species": "F", "name": "fluorine atom", "formula": "F", "smiles": "[F]", "spin": "doublet", "⟨S²⟩_in_ωB97M-V": 0.752}], "notes_on_the_results": {"doubts": ["In ωB97M-V, ScF is a mixture of spins (⟨S²⟩ is 0.35, against 0.00 for a pure singlet), and its energy isn't corrected for that.", "The methods disagree on the spin of ScF: the triplet is lower in PBE0-D3(BJ) and r²SCAN-D4. Every value is for the singlet.", "The DFT code warned of Sc in CCSD(T) (reference not lowest), so that method's value is less sure."]}, "run_times": ["search over shapes, conformers and spins, with the learned potential OrbMol-v2 (2 atoms): 13 s on 4 vCPUs (AMD EPYC).", "PBE0-D3(BJ) relaxations and vibrations, in the DFT code, 3 runs (1 to 2 atoms): 4 to 88 s each on 4 vCPUs (AMD EPYC).", "single points in four functionals, with PBE0's charges and bond orders, in the DFT code, 4 runs (1 to 2 atoms): 3 to 115 s each on 4 vCPUs (AMD EPYC).", "CCSD(T) in a triple-zeta basis, and MP2 in a quadruple-zeta one, in the DFT code, 4 runs (1 to 2 atoms): 4 to 19 s each on 4 vCPUs (AMD EPYC).", "PBE0-D3(BJ) single points of the two unrelaxed fragments, in the DFT code (1 atoms): 12 s on 4 vCPUs (AMD EPYC)."]}